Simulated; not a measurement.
{"formula": "EuO", "space_group": "Fm-3m", "property": "relaxed structure and ground state", "method": {"name": "optB88-vdW", "program": "VASP 6.6.1", "in_general": "The crystal is relaxed with density functional theory in VASP, a plane-wave PAW code, using optB88-vdW, a nonlocal van der Waals functional, with spin. DFT starts from a learned potential's guess (PET-MAD or PET-OMat) where that lies near the starting structure, and from the starting structure too where the guess goes far. A few collinear magnetic orders are tried wherever a moment survives, and the relaxation keeps the starting symmetry unless such an order lowers it. All this is at 0 K, for perfectly ordered crystals, without zero-point energy, spin–orbit coupling or a Hubbard U. VASP gives the energies, forces and stresses, and our own optimiser moves the atoms and the cell, with the stress corrected for the finite cutoff.", "caveats": ["The ground state's runs didn't search the filling of the open d or f shell, so a state of lower energy, perhaps with a gap, may have been missed."]}, "caution": "Some of these results are doubtful; see the notes after them.", "values": {"volume_Å3_per_atom": 16.01, "density_g_per_cm3": 8.71, "formation_energy_eV_per_atom": -3.097, "band_gap_eV": 0.0, "magnetic_order": "ferromagnetic", "net_spin_moment_μB_per_formula_unit": 6.94, "largest_atomic_spin_moment_μB": 6.58}, "structure": {"cell": {"a": 5.04}, "sites": [["Eu", "4a", 0, 0, 0], ["O", "4b", 0.5, 0.5, 0.5]], "relaxed_in": "optB88-vdW", "starting_structure": "a measured one from the Crystallography Open Database", "before_relaxation": {"space_group": "Fm-3m", "cell": {"a": 5.144}, "sites": [["Eu", "4a", 0, 0, 0], ["O", "4b", 0.5, 0.5, 0.5]]}}, "measured": ["Measured at an unlisted temperature: a = 5.144 Å (Wyckoff, Crystal Structures, volume 1, 1963; COD 9008633). The relaxed volume is 5.9% smaller."], "notes_on_the_results": {"notes": ["Relaxed EuO: space group Fm-3m, 2 atoms in the primitive cell, 16.01 Å³ per atom, 8.71 g/cm³", "Neighbours: Eu has 6 O at 2.52 Å [EuO₆ octahedron]. O has 6 Eu at 2.52 Å. The shortest Eu–Eu distance is 3.56 Å.", "Formation energy: −3.097 eV per atom, from bcc Eu (space group Im-3m, antiferromagnetic in optB88-vdW) and O₂ molecules.", "Magnetism: ferromagnetic, with a net moment of 6.94 μB per formula unit (μ₀M = 2.528 T). The pairs that O bridges at over 140° are Eu–O–Eu at 5.04 Å (180°). The moments within atomic spheres, whose radii are about 0.4 of each atom's shortest bond and so grow with it, are Eu 6.58, O −0.07 μB.", "This is the lowest state found from six collinear starts. On the structure relaxed from parallel spins, rougher runs with fewer k-points give the states these energies in meV per Eu, by the share of Eu–Eu pairs that are opposed: parallel, 0; 1/4 at 3.56 Å and half at 5.04 Å, +6.8; 1/3 at 3.56 Å and 1/3 at 5.04 Å, +11.2; 2/3 at 3.56 Å and none at 5.04 Å, +26; half at 3.56 Å and all at 5.04 Å, +38. With each relaxed and with the full k-points, the best other state lies 7.9 meV per Eu higher. The best other state turns over less often than the simplest orders do, as with two layers up and two down, or unevenly, as with one spin in four. The lowest of those simplest orders lies at +28 meV per Eu with the full k-points. The list leaves out further states, from +39 up.", "Band gap (optB88-vdW): none, as the valence and conduction bands overlap, by at least 0.54 eV. The density of states at the Fermi level, averaged over about 0.1 eV, is 0.68 per eV per atom. Its spin polarisation is 83%, in favour of the majority spin. But optB88-vdW puts europium's filled 4f states too high, which often closes a gap, and makes what is said of the two spins unreliable. The electrons here nearly fill whole bands, so the real crystal may well be a semiconductor."], "on_the_method": {"caveats": ["The density of states at the Fermi level, averaged over about 0.1 eV, is 0.68 per eV per atom. Its spin polarisation is 83%, in favour of the majority spin. But optB88-vdW puts europium's filled 4f states too high, which often closes a gap, and makes what is said of the two spins unreliable."]}}, "run_times": {"this_calculation": ["VASP, optB88-vdW single point, 9 runs (spin-polarised): from 17 s (2 atoms, 5×5×5 k-mesh, light settings) to 4.2 min (8 atoms, 1,024 k-points) on 16 vCPUs, summing to 10 min.", "The learned potential PET-OMat, finite-difference Hessian to precondition DFT's relaxation, 5 runs: from 8 s (2 atoms) to 11 s (4 atoms) on 4 vCPUs (AMD EPYC), summing to 51 s.", "VASP, optB88-vdW relaxation, 6 runs (spin-polarised, 3 steps): from 77 s (2 atoms, 11×11×11 k-mesh) to 5.8 min (4 atoms, 1,694 k-points) on 16 vCPUs (AMD EPYC), summing to 17 min.", "VASP, optB88-vdW single point with band energies (2 atoms, 16×16×16 k-mesh, bands at 132 k-points, spin-polarised): 65 s on 16 vCPUs (AMD EPYC).", "Together these used 7.8 vCPU-hours."]}}